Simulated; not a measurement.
{"formula": "ZrRh3Ga2", "space_group": "P-3m1", "property": "Bader charges", "method": {"name": "r²SCAN, with Bader's analysis of the density", "program": "our DFT code", "known_error": "In our tests on over 100 crystals, our DFT code's and VASP's mean charges of an element differed by 0.01 e in the median, and by about 0.3 e at most, in perchlorates, where our DFT code's match a calculation with all the electrons."}, "notes": ["Sites are numbered by element in the order of the structure's list, and are given only where an element's atoms differ by 0.05 e or more.", "A Bader charge is not an oxidation state: in a salt it's usually smaller, and in an alloy it also counts how the atoms share the space.", "Our own script averages the atoms' charges, and gives any maximum of the density on a bond between two like atoms of a non-metal or metalloid to those atoms.", "Electrons between the atoms, as in an electride, count as an atom's unless the density has a maximum there."], "structure": {"cell": {"a": 4.375, "c": 10.782}, "sites": [["Zr", "2d", "1/3", "2/3", 0.1736], ["Rh", "2c", 0, 0, 0.268], ["Rh", "2d", "1/3", "2/3", 0.425], ["Rh", "2d", "1/3", "2/3", 0.9188], ["Ga", "1a", 0, 0, 0], ["Ga", "1b", 0, 0, 0.5], ["Ga", "2d", "1/3", "2/3", 0.6658]], "relaxed_in": "r²SCAN", "starting_structure": "a calculated one from the Alexandria database"}, "values": {"mean_charges_e": {"Zr": 1.69, "Rh": -0.86, "Ga": 0.44}, "charges_of_unlike_sites_e": {"Rh1": -0.89, "Rh2": -0.68, "Rh3": -1.01, "Ga1": 0.25, "Ga2": 0.63, "Ga3": 0.44}, "mean_basin_volumes_Å3": {"Zr": 12.1, "Rh": 17.6, "Ga": 12.2}}, "ground_state": {"method": "r²SCAN", "program": "our DFT code", "energy_above_hull_meV_per_atom": 31, "magnetic_order": "none"}, "run_times": {"this_property": ["Our DFT code, r²SCAN single point with Bader charges (12 atoms, 605 k-points): 38 s on 4 vCPUs (AMD EPYC)."]}}